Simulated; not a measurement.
{"material": "amorphous Al₅₀Ti₅₀ oxide", "family": "amorphous high-κ oxides", "design": {"base": "Al", "second": "Ti", "second_percent": 50, "third": null, "third_percent": 0, "fourth": null, "fourth_percent": 0, "nitrogen": 0}, "nominal_atomic_percent": {"Al": 18.18, "O": 63.64, "Ti": 18.18}, "method": "One cell of this glass, which learned potentials quenched from the melt and DFT then relaxed. One cell's values scatter about the glass's. Springs kept the hot anions from pairing. So fast a quench leaves more disorder than a real glass has, and the composition may really crystallise or unmix. VASP then calculated the cells in r²SCAN+rVV10 at one k-point, without spin. A cell counts as relaxed if no force is over 0.15 eV/Å. A learned potential proposes how the ions follow a strain or a field, and directions in which it slides are pinned. That can leave one cell's modulus a fifth too high. The moduli are Voigt's averages, an upper bound. Neighbours are counted within 1.32 times the cation's usual distance to its three nearest anions, and their means are over the cations. The mean bond length averages each kind of bond's median. The formation energy is from the elements' crystals and molecules, whose runs had their own cutoff and k-meshes, with no correction. The electrons' responses are plain r²SCAN's. The spectrum is of independent electrons on a finer mesh, with the empty bands raised by HSE06's shift. Tauc's line is fitted where α is 30,000 to 200,000 per cm, and no gap is given where it ends well below the cells' lowest transitions. The index is at 633 nm, from ε∞ in a finite field, with that spectrum's dispersion.", "check_against_measurements": {"summary": "Against measurements on dense films and bulk glasses of oxides and oxynitrides, this method's mean error, and its root-mean-square error in a change, were: density 1% low and 5% (45 cases); Young's modulus 18% low and 21% (29 cases); index 1% high and 3% (34 cases); dielectric constant κ 3% low and 37% (76 cases); Tauc gap 13% low and 23% (31 cases, and 1 with no value). Over amorphous materials of all sorts, they were 1% high and 2% for 50 bond lengths, and 1% high and 13% for 53 coordination numbers. No formation energy or thermal conductivity was compared.", "properties": {"density": {"bar": "met", "least_change_taken_as_resolved": "12%"}, "Young's modulus": {"bar": "missed, with an error in a change of 21% (23% among films), against a bar of 11% and 64% for predicting no change", "least_change_taken_as_resolved": "26%"}, "refractive index": {"bar": "missed, with an error in a change of 4.1% among films, against a bar of 3.5% and 19% for predicting no change", "least_change_taken_as_resolved": "7%"}, "dielectric constant κ": {"bar": "missed, with an error in a change of 37% (45% among films), against a bar of 15% and 90% for predicting no change", "least_change_taken_as_resolved": "57%"}, "Tauc gap": {"bar": "missed, with an error in a change of 23%, against a bar of 9% and 39% for predicting no change", "least_change_taken_as_resolved": "26%"}, "mean bond length": {"bar": "missed, with an error in a change of 2.7% among films, against a bar of 2% and 22% for predicting no change", "least_change_taken_as_resolved": "4%"}, "mean coordination number": {"bar": "missed, with an error in a change of 13% (15% among films), against a bar of 10% and 69% for predicting no change", "least_change_taken_as_resolved": "17%"}}}, "atoms_in_the_cell": {"Al": 18, "O": 63, "Ti": 18}, "density_g_per_cm3": 3.669, "youngs_modulus_gpa": 143.338, "mean_coordination": 5.25, "mean_bond_length_angstrom": 1.894, "formation_energy_ev_per_atom": -3.251, "static_dielectric_constant": 17.986, "refractive_index": 2.088, "tauc_gap_ev": 4.162, "bulk_modulus_gpa": 124.225, "shear_modulus_gpa": 54.806, "electronic_dielectric_constant": 4.165, "hse06_gap_between_levels_at_gamma_ev": 4.108, "failures": [], "structure_from_the_learned_potential": {"cubic_cell_side_angstrom": 10.218, "positions_angstrom": {"Al": [[5.384, 2.203, 9.113], [6.689, 7.482, 4.507], [4.671, 10.033, 0.28], [7.479, 7.479, 7.564], [8.75, 9.666, 5.438], [4.154, 6.353, 6.257], [9.208, 1.632, 7.675], [9.136, 2.375, 4.961], [7.538, 9.784, 2.376], [0.128, 4.202, 10.05], [0.181, 8.88, 8.169], [5.759, 2.152, 2.313], [1.328, 5.798, 8.1], [3.723, 7.296, 3.633], [3.554, 7.024, 8.975], [8.826, 6.959, 2.983], [0.145, 0.839, 3.179], [5.993, 5.447, 10.12]], "O": [[6.571, 9.012, 8.1], [5.886, 3.708, 3.309], [0.469, 5.792, 6.419], [2.091, 4.268, 3.673], [1.314, 3.984, 8.703], [8.64, 4.615, 0.408], [3.681, 8.566, 9.973], [8.858, 8.021, 8.682], [7.094, 1.389, 9.258], [3.454, 3.772, 1.404], [7.003, 6.525, 9.163], [5.099, 7.01, 4.917], [4.611, 8.762, 3.252], [9.896, 7.103, 4.439], [8.513, 3.226, 8.055], [2.421, 7.404, 2.174], [4.972, 1.7, 0.705], [4.018, 4.615, 5.315], [9.3, 5.072, 2.992], [4.064, 5.766, 2.752], [9.284, 7.291, 1.31], [10.038, 5.745, 9.082], [7.587, 8.315, 5.834], [7.845, 3.674, 5.438], [6.34, 9.459, 0.678], [5.552, 5.244, 7.114], [1.379, 7.612, 7.697], [8.631, 0.053, 0.967], [10.206, 3.829, 5.017], [1.366, 2.083, 2.39], [0.742, 1.616, 7.443], [3.327, 0.0, 1.501], [2.933, 2.45, 6.536], [0.471, 1.262, 4.879], [8.481, 1.113, 6.134], [4.693, 0.524, 8.799], [0.979, 9.244, 9.748], [10.212, 9.105, 6.331], [2.744, 9.969, 7.124], [4.081, 2.038, 3.166], [1.059, 4.625, 1.279], [2.729, 0.166, 4.459], [8.922, 10.019, 3.692], [4.354, 5.924, 10.159], [9.286, 2.372, 3.176], [7.285, 2.77, 1.581], [2.069, 6.516, 9.909], [7.414, 8.14, 3.028], [7.55, 5.968, 4.102], [6.312, 3.819, 9.497], [0.78, 9.95, 1.861], [4.369, 7.715, 7.5], [8.055, 5.863, 6.788], [5.112, 10.145, 5.717], [1.984, 1.553, 10.064], [3.092, 5.61, 7.598], [5.767, 2.738, 7.204], [9.786, 2.408, 10.197], [6.686, 5.67, 1.524], [9.311, 0.187, 8.703], [3.843, 3.144, 8.793], [2.669, 7.181, 5.119], [6.282, 0.649, 3.072]], "Ti": [[2.963, 2.005, 1.481], [1.99, 0.947, 5.922], [7.485, 9.8, 9.462], [9.178, 5.331, 5.237], [2.792, 5.597, 1.173], [7.151, 4.148, 7.055], [4.27, 3.789, 7.05], [0.079, 0.529, 0.286], [3.937, 4.108, 3.579], [0.994, 7.437, 5.799], [0.535, 3.775, 3.007], [2.186, 8.789, 0.98], [4.508, 0.133, 3.976], [7.413, 4.514, 2.603], [2.127, 2.409, 8.442], [7.925, 2.94, 10.115], [8.738, 6.552, 10.02], [4.541, 9.581, 7.331]]}}, "structure_relaxed_by_dft": {"cubic_cell_side_angstrom": 10.215, "positions_angstrom": {"Al": [[5.383, 2.21, 9.108], [6.694, 7.478, 4.511], [4.677, 10.034, 0.274], [7.47, 7.481, 7.57], [8.737, 9.663, 5.434], [4.134, 6.368, 6.234], [9.203, 1.63, 7.678], [9.132, 2.377, 4.971], [7.527, 9.773, 2.369], [0.126, 4.222, 10.043], [0.185, 8.889, 8.165], [5.749, 2.145, 2.31], [1.339, 5.818, 8.107], [3.725, 7.28, 3.619], [3.587, 7.02, 8.974], [8.823, 6.939, 2.976], [0.129, 0.829, 3.165], [6.006, 5.439, 10.148]], "O": [[6.576, 9.018, 8.125], [5.87, 3.683, 3.333], [0.478, 5.811, 6.418], [2.087, 4.15, 3.671], [1.318, 4.002, 8.708], [8.632, 4.619, 0.372], [3.704, 8.568, 9.955], [8.859, 8.033, 8.674], [7.09, 1.391, 9.266], [3.459, 3.763, 1.379], [6.997, 6.528, 9.177], [5.101, 6.997, 4.896], [4.591, 8.758, 3.234], [9.899, 7.11, 4.432], [8.503, 3.215, 8.067], [2.443, 7.382, 2.15], [4.964, 1.702, 0.703], [4.003, 4.62, 5.319], [9.291, 5.071, 2.973], [4.036, 5.729, 2.767], [9.29, 7.284, 1.31], [10.044, 5.769, 9.074], [7.58, 8.315, 5.841], [7.844, 3.669, 5.452], [6.352, 9.465, 0.689], [5.55, 5.247, 7.106], [1.378, 7.625, 7.684], [8.64, 0.08, 0.981], [10.194, 3.838, 5.02], [1.308, 2.06, 2.311], [0.734, 1.645, 7.421], [3.322, 10.214, 1.477], [2.939, 2.456, 6.531], [0.476, 1.278, 4.852], [8.482, 1.111, 6.135], [4.69, 0.54, 8.793], [0.991, 9.253, 9.742], [10.195, 9.113, 6.334], [2.73, 9.976, 7.123], [4.063, 2.025, 3.148], [1.06, 4.647, 1.279], [2.726, 0.169, 4.456], [8.907, 10.019, 3.69], [4.369, 5.925, 10.169], [9.259, 2.383, 3.179], [7.272, 2.778, 1.591], [2.083, 6.522, 9.886], [7.409, 8.126, 3.026], [7.566, 5.964, 4.14], [6.307, 3.815, 9.518], [0.783, 9.905, 1.871], [4.376, 7.714, 7.486], [8.052, 5.862, 6.815], [5.115, 10.105, 5.717], [1.987, 1.543, 10.033], [3.097, 5.615, 7.593], [5.77, 2.745, 7.226], [9.79, 2.428, 10.205], [6.688, 5.642, 1.563], [9.33, 0.202, 8.718], [3.838, 3.151, 8.791], [2.67, 7.173, 5.109], [6.273, 0.644, 3.072]], "Ti": [[2.957, 2.001, 1.455], [1.988, 0.966, 5.912], [7.501, 9.803, 9.47], [9.179, 5.344, 5.272], [2.796, 5.588, 1.164], [7.153, 4.135, 7.064], [4.274, 3.825, 7.063], [0.112, 0.536, 0.307], [3.932, 4.073, 3.597], [0.99, 7.459, 5.789], [0.512, 3.758, 2.992], [2.202, 8.773, 0.96], [4.507, 0.122, 3.979], [7.412, 4.48, 2.642], [2.122, 2.427, 8.422], [7.934, 2.93, 10.124], [8.739, 6.568, 10.007], [4.52, 9.583, 7.34]]}}, "run_times": ["melt and quench on the learned potential PET-MAD-S 1.6, 6 runs (99 atoms): 3,532 to 7,170 s each on 4 vCPUs (AMD EPYC, Intel Xeon).", "r²SCAN+rVV10 relaxation in VASP, 6 runs (99 atoms): 620 to 3,032 s each on 16 vCPUs (AMD EPYC, Intel Xeon).", "r²SCAN response to a field in VASP, 4 runs (99 atoms): 772 to 1,514 s each on 16 vCPUs (AMD EPYC, Intel Xeon).", "r²SCAN+rVV10 force constants in VASP, 4 runs (99 atoms): 579 to 993 s each on 16 vCPUs (AMD EPYC, Intel Xeon).", "r²SCAN+rVV10 elastic constants in VASP, 6 runs (99 atoms): 749 to 2,638 s each on 16 vCPUs (AMD EPYC, Intel Xeon).", "HSE06 levels in VASP, 4 runs (99 atoms): 141 to 248 s each on 16 vCPUs (AMD EPYC, Intel Xeon).", "r²SCAN optical spectrum in VASP, 4 runs (99 atoms): 389 to 445 s each on 16 vCPUs (AMD EPYC, Intel Xeon)."]}